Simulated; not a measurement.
{"formula": "Cs2NaScF6", "space_group": "Fm-3m", "property": "point defect", "of": {"defect": "Cs on Na's site"}, "method": {"name": "r²SCAN supercell at one k-point, searched from several starting structures in PBEsol, corrected for its size, and set against HSE06's band edges", "program": "VASP 6.6.1, with our DFT code for the band edges and the permittivity, and pydefect 0.10.1 for the correction"}, "notes": ["An electron that might trap itself beside it wasn't sought. Only the nearest neighbours are listed, so longer bonds may be left out.", "The remaining notes are on the crystal's structure and ground state.", "The gap of a halide in r²SCAN is typically 25 to 35% too narrow, by our tests."], "caution": "Some of these results are doubtful; see the notes after them.", "values": {"stable_charges": null, "transition_levels": null, "formation_energy_with_fermi_level_at_valence_band_top_eV": null, "formation_energy_with_fermi_level_in_mid_gap_eV": null}, "structure": {"cell": {"a": 8.823}, "sites": [["Cs", "8c", 0.25, 0.25, 0.25], ["Na", "4a", 0, 0, 0], ["Sc", "4b", 0.5, 0.5, 0.5], ["F", "24e", 0.2697, 0, 0]], "relaxed_in": "r²SCAN", "starting_structure": "a calculated one from the Materials Project"}, "ground_state": {"method": "r²SCAN", "program": "our DFT code", "energy_above_hull_meV_per_atom": 0, "magnetic_order": "none"}, "notes_on_the_results": {"notes": ["Charges from +2 to −2 were calculated, in a supercell of 60 atoms whose images lie 10.8 Å apart. There, at one mean-value k-point, away from Γ, VASP relaxed 17 defect structures with PBEsol, and then, with r²SCAN, the best at each charge that the defect held. A relaxation stops, often at its first step in the second functional, once it is predicted to gain under 4 meV more in the first or 8 meV in the second, and that gain is counted. One that runs out of steps may have up to 50 meV left. The size correction (after Kumagai and Oba) uses a static permittivity of 7.0.", "The band edges are HSE06's, by our DFT code, 9.4 eV apart. Aligned by the mean electrostatic potential, HSE06's valence-band top lies 1.02 eV below r²SCAN's, and its conduction-band bottom 0.71 eV above r²SCAN's, whose gap is 7.72 eV with the supercell's settings. Unless it is said below, a deep level stays put while those edges move, so its depth changes by that edge's shift.", "The defect's levels aren't settled, since at a charge of +2, −1 and −2 a run didn't finish or didn't settle.", "The study goes on without counting those runs of the defect, so none of the numbers below is settled. As the Fermi level rises through the gap, the defect's charge goes from +1 to 0. (+1/0) lies 2.01 eV above the valence-band top and 7.43 eV below the conduction-band bottom: its hole traps itself on a pair of F that were 2.77 Å apart. That comes from the closed shell's own orbital, counted from the band edge, which avoids the self-interaction that spreads such a carrier. This level moves with that edge, so HSE06's shift is no part of its depth. This study doesn't try the perfect crystal, which may trap a hole as deeply by itself. But one of the defect's orbitals is on the border between those that move with their band edge and those that don't, which leaves its acceptor level (between 8.91 and 9.44 eV above the valence-band top) unsettled.", "At a charge of 0, it has 6 F at 2.64 Å, where Na had 6 F at 2.38 Å. At a charge of +1 the defect has the trapped hole. It is shared by two F, which close from 2.77 to 1.95 Å and hold 60% and 36% of its orbital.", "Formation energy, not settled: 1.26 eV with the Fermi level in mid-gap (−0.76 eV at the valence-band top and 1.26 eV at the conduction-band bottom), under the conditions of growth that favour the defect most, with chemical potentials, counted from the elements at 0 K, of 0.00 eV for Cs and −0.40 eV for Na, in equilibrium with solid Cs₃ScF₆ from the Materials Project. Under the conditions that favour it least, it costs 0.73 eV more. Where the energy is below zero, the defect would form until it had moved the Fermi level.", "At a charge of +1 the defect can capture an electron from the conduction-band bottom, which frees 7.43 eV. Its luminescence isn't settled, since its levels aren't, so these numbers are only for information. The atoms then move, by 9.5 amu^½ Å in mass-weighted distance, and give 2.69 eV to phonons, so the emission peaks at 4.74 eV. Of that relaxation, 0.54 eV is the correction for the cell's size, mostly for the ions' polarisation beyond it. The motion and its forces are only those within the cell. By the forces that set off that motion, the phonons' mean energy is 52 meV, and so the Huang–Rhys factor is 51. That makes the band 0.88 eV wide at half its height in the cold, and 1.01 eV at 300 K. The two states' parabolas cross 2.1 eV up, which is the classical barrier to capture without light. Any error in HSE06's gap passes into these energies.", "At a charge of +2, −1 and −2 at least one starting structure didn't settle, or rearranged the whole cell, and is left out."], "on_the_method": {"known_error": "This sort of defect wasn't checked systematically, but donors' levels deeper than 0.1 eV were 0.4 eV from measured ones on average, and anion vacancies' 0.6 eV; formation energies were 0.5 eV off for Schottky and Frenkel pairs, nearly all in halides, and a like calculation of neutral oxygen vacancies was 0.8 eV off."}}, "run_times": {"this_property": ["Our DFT code, r²SCAN single point (10 atoms, 4×4×4 k-mesh): 4 s on 4 vCPUs (AMD EPYC).", "Our DFT code, HSE06 single point with band energies (10 atoms, 3×3×3 k-mesh, bands at 3 k-points): 15 s on 16 vCPUs (AMD EPYC).", "Our DFT code, r²SCAN single point with band energies (10 atoms, 5×5×5 k-mesh, bands at 4 k-points): 4 s on 4 vCPUs (AMD EPYC).", "Our DFT code, r²SCAN DFPT Γ-point phonons, permittivity and Born charges with their ground state (10 atoms, 4×4×4 k-mesh, further k-points of its own for the field's response): 33 s on 4 vCPUs (AMD EPYC).", "pydefect, finite-size charge corrections, 19 runs: 2 to 3 s each on 4 vCPUs, summing to 40 s.", "Its runs, timed or not, include those on the perfect crystal, and any on an element, but not those behind its hull of competing phases."]}}